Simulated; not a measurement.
{"formula": "CsCuPaS4", "space_group": "P2_1/m", "property": "Bader charges", "method": {"name": "r²SCAN+rVV10, with Bader's analysis of the density", "program": "our DFT code", "known_error": "In our tests on over 100 crystals, our DFT code's and VASP's mean charges of an element differed by 0.01 e in the median, and by about 0.3 e at most, in perchlorates, where our DFT code's match a calculation with all the electrons."}, "notes": ["Sites are numbered by element in the order of the structure's list, and are given only where an element's atoms differ by 0.05 e or more.", "A Bader charge is not an oxidation state: in a salt it's usually smaller, and in an alloy it also counts how the atoms share the space.", "Our own script averages the atoms' charges, and gives any maximum of the density on a bond between two like atoms of a non-metal or metalloid to those atoms.", "Electrons between the atoms, as in an electride, count as an atom's unless the density has a maximum there.", "The values leave out spin–orbit coupling.", "The remaining notes are on the crystal's structure and ground state.", "Few compounds of Pa have been made, so a missing competing phase is likelier than usual."], "values": {"mean_charges_e": {"Cs": 0.81, "Cu": 0.51, "Pa": 2.31, "S": -0.91}, "charges_of_unlike_sites_e": {"S1": -1.01, "S2": -1.0, "S3": -0.81}, "mean_basin_volumes_Å3": {"Cs": 35.2, "Cu": 12.1, "Pa": 18.2, "S": 25.8}}, "structure": {"cell": {"a": 6.576, "b": 5.71, "c": 9.439, "beta": 107.25}, "sites": [["Cs", "2e", 0.2269, 0.25, 0.0444], ["Cu", "2e", 0.7607, 0.25, 0.6618], ["Pa", "2e", 0.2653, 0.25, 0.5564], ["S", "2e", 0.5489, 0.25, 0.81], ["S", "2e", 0.5689, 0.25, 0.4198], ["S", "4f", 0.0174, 0.5182, 0.6886]], "relaxed_in": "r²SCAN+rVV10", "starting_structure": "a calculated one from the Alexandria database"}, "ground_state": {"method": "r²SCAN+rVV10", "program": "our DFT code", "energy_above_hull_meV_per_atom": 24, "magnetic_order": "none"}, "run_times": {"this_property": ["Our DFT code, r²SCAN+rVV10 single point with Bader charges (14 atoms, 270 k-points): 46 s on 16 vCPUs (Intel Xeon)."]}}